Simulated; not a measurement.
{"formula": "CuInO2", "space_group": "R-3m", "property": "point defect", "of": {"defect": "In on Cu's site"}, "method": {"name": "HSE06 supercell at one k-point, with the atoms held where r²SCAN left them after a search in PBEsol, and corrected for its size", "program": "VASP 6.6.1, with our DFT code for the band gap and the permittivities, and pydefect 0.10.1 for the correction", "known_error": "This sort of defect wasn't checked systematically, but donors' levels deeper than 0.1 eV were 0.3 eV from measured ones on average, and anion vacancies' 0.5 eV."}, "notes": ["Charges from +2 to 0 were calculated, in a supercell of 64 atoms whose images lie 9.6 Å apart. There, at one mean-value k-point, away from Γ, VASP relaxed six defect structures with PBEsol, and then, with r²SCAN, the best at each charge that the defect held. A relaxation stops, often at its first step in the second functional, once it is predicted to gain under 4 meV more in the first or 8 meV in the second, and that gain is counted. One that runs out of steps may have up to 50 meV left. The size correction (after Kumagai and Oba) uses a static permittivity of 6.7 to 9.0 by axis.", "Only the nearest neighbours are listed, so longer bonds may be left out.", "The remaining notes are on the crystal's structure and ground state.", "r²SCAN binds monovalent Cu in oxides too weakly against divalent Cu and the metal, by about 0.1 eV for each Cu atom in our test against measurement. So it makes Cu₂O unstable against CuO and Cu, though the real one is stable.", "r²SCAN puts Cu's and Ag's filled d levels too high, so such a compound's gap is typically 0.8 to 1.5 eV too narrow, and can close."], "caution": "Some of these results are doubtful; see the notes after them.", "values": {"host_band_gap_eV": 1.69, "stable_charges": [2, 1, 0], "further_charges_may_be_stable": true, "transition_levels": [{"charges": "+2/+1", "above_valence_band_eV": 0.23, "below_conduction_band_eV": 1.46}, {"charges": "+1/0", "above_valence_band_eV": 1.11, "below_conduction_band_eV": 0.58}]}, "structure": {"cell": {"a": 3.307, "c": 17.318}, "sites": [["Cu", "3a", 0, 0, 0], ["In", "3b", 0, 0, 0.5], ["O", "6c", 0, 0, 0.1056]], "relaxed_in": "r²SCAN", "starting_structure": "a measured one from the Crystallography Open Database"}, "ground_state": {"method": "r²SCAN", "program": "our DFT code", "energy_above_hull_meV_per_atom": 21, "magnetic_order": "none"}, "notes_on_the_results": {"notes": ["VASP then ran HSE06 on three of the defect's structures and on the perfect cell, with the atoms held. Those are the states that were stable in r²SCAN or might become so, and the hybrid hasn't tested any other charge. The valence-band top is the perfect cell's highest level, moved by r²SCAN's step from its k-point to the true top, and the gap of 1.7 eV is HSE06's by our DFT code.", "As the Fermi level rises through the gap, the defect's charge goes from +2 to +1, then 0. (+2/+1) lies 0.23 eV above the valence-band top and 1.46 eV below the conduction-band bottom. (+1/0) lies 1.11 eV above the valence-band top and 0.58 eV below the conduction-band bottom. No negative state was found to be stable in the gap.", "Counting from the valence-band top, the study from r²SCAN's energies, in the same gap, has (+2/+1) at 0.50 eV; (+1/0) at 1.18 eV.", "At a charge of +2, it has 2 O at 2.03 Å, where Cu had 2 O at 1.83 Å, and lies 0.9 Å off the site. At a charge of +1, with one unpaired electron and 59% of the atoms' spin on two Cu and one In, it has 2 O at 2.09 Å, where Cu had 2 O at 1.83 Å, and lies 0.9 Å off the site. At a charge of 0, it has 2 O at 2.15 Å, where Cu had 2 O at 1.83 Å, and lies 0.9 Å off the site.", "No run was made at a negative charge, since the search stops where PBEsol shows no level of the defect's own for more electrons, so such a state isn't ruled out. That near the valence-band top, and at so high a charge, (+2/+1) may not lie in the gap at all, given the error of the correction for the cell's size."]}, "run_times": {"this_property": ["Our DFT code, r²SCAN single point (4 atoms, 196 k-points): 5 s on 4 vCPUs (AMD EPYC).", "Our DFT code, HSE06 single point with band energies (4 atoms, 256 k-points, bands at 2 k-points): 20 s on 16 vCPUs (AMD EPYC).", "Our DFT code, r²SCAN single point with band energies (4 atoms, 432 k-points, bands at 4 k-points): 5 s on 4 vCPUs (AMD EPYC).", "Our DFT code, r²SCAN DFPT Γ-point phonons, permittivity and Born charges with their ground state (4 atoms, 500 k-points, further k-points of its own for the field's response): 23 s on 16 vCPUs (AMD EPYC).", "pydefect, finite-size charge corrections, 7 runs: 2 to 3 s each on 4 vCPUs (AMD EPYC), summing to 15 s.", "Its runs, timed or not, include those on the perfect crystal, and the semilocal search for the defect's structures."]}}